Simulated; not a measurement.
{"formula": "RbK3Cr2O8", "space_group": "P-3m1", "property": "refractive index and optical absorption", "method": {"name": "r²SCAN by independent particles, moved to HSE06's gap, without excitons, local fields, phonons or spin–orbit coupling", "program": "dft", "known_error": "In our tests on 54 crystals with direct gaps over 1.2 eV, it missed the refractive index measured below the gap by 3% on average, while Abbe numbers were about a quarter too high, and absorption near the edge was often only half the measured."}, "notes": ["The chromate ion also absorbs light below this gap, by an excitation within the ion, so the gap is no edge of absorption. The onsets and the Abbe number are then too high, and the index too low.", "The onsets share the error of HSE06's gap. We have no test on chromates, and in our tests on 35 oxides of other early transition metals with wide gaps, HSE06 lay 1.0 eV above the measured edge of absorption on average.", "The remaining notes are on the crystal's structure and ground state.", "In a chromate or an alkali metal's vanadate, the gap in r²SCAN can be too wide, as four were by 15 to 23% in our tests."], "structure": {"cell": {"a": 5.924, "c": 8.568}, "sites": [["Rb", "1a", 0, 0, 0], ["K", "1b", 0, 0, 0.5], ["K", "2d", "1/3", "2/3", 0.2157], ["Cr", "2d", "1/3", "2/3", 0.6986], ["O", "2d", "1/3", "2/3", 0.5091], ["O", "6i", 0.1824, 0.8176, 0.7638]], "relaxed_in": "r²SCAN", "starting_structure": "a calculated one from the Alexandria database"}, "values": {"refractive_index_at_long_wavelengths": 1.78, "electronic_permittivity": 3.15, "refractive_index_at_589_nm": 1.83, "refractive_index_at_589_nm_by_polarisation": {"across c": 1.82, "along c": 1.85}, "birefringence_at_long_wavelengths": 0.028, "birefringence_at_589_nm": 0.031, "abbe_number": 20, "onset_of_direct_absorption_at_1_per_μm_eV": 4.61, "onset_above_band_gap_eV": 0.08, "onset_of_direct_absorption_at_10_per_μm_eV": 4.67, "direct_absorption_at_589_nm_per_μm": 0, "efficiency_of_an_ideal_solar_cell_0.5_μm_thick_by_direct_absorption_percent": 0.0}, "ground_state": {"method": "r²SCAN", "program": "dft", "energy_above_hull_meV_per_atom": 56, "magnetic_order": "none"}, "notes_on_the_results": {"notes": ["Every transition is moved up by 1.18 eV, which makes the least direct gap 4.60 eV, as in HSE06. The band gap in HSE06 is 4.53 eV, and without phonons nothing is absorbed between the two.", "The transition across r²SCAN's least direct gap, at M, is forbidden or nearly so: its Kane energy 2|p|²/m is under 0.01 eV. The first transition at that point whose mean Kane energy is 1 eV or more lies 2.79 eV higher. But absorption is strong just above that gap, so the transition across the least direct gap doesn't describe the edge.", "The polarisations' onsets lie close together: their spread, from where one reaches 1 per μm to where all do, is 0.02 eV.", "Up to 12 eV, the mean ε₂, smoothed by 0.1 eV, has 5 peaks, of which the lowest in energy and the most prominent are 7.5 at 4.9 eV, 4.3 at 6.7 eV, 6.1 at 8.0 eV and 3.5 at 9.8 eV."]}, "run_times": {"this_property": ["HSE06 single point with band energies (14 atoms, 36 k-points, bands at 4 k-points): 36 s on 16 vCPUs (Intel Xeon).", "r²SCAN single point with independent-particle optics (14 atoms, 100 k-points, 118 bands, k·p interpolation between the k-points): 65 s on 4 vCPUs (Intel Xeon).", "r²SCAN single point with independent-particle optics (14 atoms, 100 k-points, 1 k-point for the optics, 35 empty bands): 18 s on 4 vCPUs (Intel Xeon).", "Together these used 15 vCPU-minutes."]}}